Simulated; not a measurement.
{"material": "amorphous SiO₂/largely crystalline HfO₂ with an oxide layer of 50% Li and 50% Mg", "family": "dipole layers between amorphous silica and largely crystalline hafnia", "design": {"dopant": "Li", "codopant": "Mg", "share": 50}, "added_cations_1e14_per_cm2": {"Li": 3.63, "Mg": 3.63}, "method": "Learned potentials made this structure. NEP89 quenched the two films, and PET-MAD relaxed them, and then, with every mass set to 25 u, melted the middle of the stack at 5000 K, held it at 3200 K for 4.5 ps, cooled it to 1400 K in 9 ps and then to 100 K, and relaxed it. r²SCAN at 500 eV (PAW, Γ point, dipole correction) then relaxed it for up to 12 steps, towards 0.12 eV/Å. Atoms tagged 0 stayed where the potentials put them, and those tagged 2 moved as one body. The undoped stacks' and crystalline oxides' values were calculated beforehand in the DFT code, with the same PAW files. A threshold shift is the vacuum step of a blank, which is the same stack with a layer of HfO₂, less this stack's.", "check_against_measurements": "This method missed its check: for six elements, differences between mean shifts were 0.32 V off, where 0.25 was allowed and predicting no change gives 0.44. That supports a large change's direction, and not its size. The other quantities are unchecked. No measured shift was compared for Li.", "limits": "There is no silicon channel, gate metal or fixed charge, and the layer was put at the interface by hand. The potentials have no explicit long-range electrostatics. PET-MAD's energies favour large dipoles more than r²SCAN's do, so it probably exaggerates differences between layers. The slab's free faces can set its gap. The melt's height is fixed by an assumed volume for each oxide, which the added thickness mostly repeats.", "note": "This is one small glass. Its step scatters from glass to glass by 0.6 to 1.2 V, depending on the layer, so only the mean of many is a prediction. A state's shares are as the DFT code divides it among the atoms, and another division would give other shares.", "zero_of_the_shifts": "The blank only adds HfO₂ to HfO₂, which should shift nothing, yet its vacuum step lies 0.26 ± 0.05 V from that of the stack with no layer, for an unknown cause. So the zero of these shifts is unsure by about that much, and those from the blank were mostly more negative than the measured ones.", "threshold_shift_of_all_cells_V": {"mean": -0.678, "standard_error": 0.085, "cells": 128, "mean_from_the_stack_with_no_layer": -0.414}, "r2SCAN": {"vacuum_step_hafnia_less_silica_eV": -0.854, "slab_gap_eV": 3.179, "highest_filled_state_shares": {"O": 0.93, "Si": 0.0, "Hf": 0.0, "Mg": 0.06, "Li": 0.0}, "lowest_empty_state_shares": {"O": 0.4, "Si": 0.0, "Hf": 0.6, "Mg": 0.0, "Li": 0.0}, "threshold_shift_V": -0.735, "largest_force_left_eV_per_angstrom": 0.033, "dopants": {"Li": {"effective_coordination_number": 3.33, "oxygen_bond_angstrom": 1.99, "share_of_its_oxygens_on_Si": 0.69, "share_of_its_oxygens_on_Hf": 0.38}, "Mg": {"effective_coordination_number": 3.74, "oxygen_bond_angstrom": 2.017, "share_of_its_oxygens_on_Si": 0.5, "share_of_its_oxygens_on_Hf": 0.5}}, "Si_O_Si_bridges": 43, "oxygens_on_one_Si": 10, "O_O_bonds": 0}, "structure_from_the_learned_potentials": {"cell_angstrom": [10.5, 10.5, 28.0], "elements": "O Si O O Si O O O O O O O Si Si O O Si Si O O Si O O O O O O Si Si O Si Si O Si Si Si O Si O O O Si Si O O O O O Si Si O O Si Si O O O O O O Si O O O O Si O O O O Si O O O O Hf O O Hf O O O O O O O Hf O O O O O O Hf O O O O Hf O O O Hf Hf O O Hf Hf O O O O O O O O Hf O Hf O Hf Hf O Hf O Hf O Hf O Hf Hf O Hf O O Hf O Hf Hf O O Hf O Hf Mg Li O Li O O Li Li Mg O Mg O O Mg", "tags": "11101010001001110000010010011111101100010101111100010010000101001011001012222211221111222121212211221211112221111112122212222121211121212221121111111111111111", "positions_angstrom": [[2.678, 5.328, 10.55], [0.767, 7.792, 11.655], [0.071, 1.202, 10.237], [10.174, 3.996, 5.387], [4.802, 2.506, 14.384], [6.128, 1.006, 5.865], [6.006, 1.548, 10.489], [4.032, 7.667, 8.489], [0.287, 7.834, 7.703], [8.171, 8.088, 8.053], [3.451, 9.529, 13.342], [9.475, 1.37, 5.779], [5.433, 10.312, 6.76], [3.093, 4.035, 9.691], [9.579, 9.21, 10.007], [8.525, 0.326, 11.796], [9.619, 8.668, 8.453], [2.504, 10.096, 7.021], [2.319, 4.42, 5.766], [2.261, 8.677, 6.219], [0.765, 8.012, 6.159], [7.266, 6.914, 10.228], [1.303, 0.606, 6.648], [10.314, 9.224, 5.548], [5.872, 10.122, 12.338], [5.412, 8.695, 6.442], [7.575, 3.194, 5.689], [2.877, 5.627, 12.214], [4.258, 9.94, 12.077], [4.35, 3.394, 10.464], [8.183, 6.936, 11.607], [9.204, 0.302, 10.307], [10.121, 3.969, 9.974], [4.936, 7.294, 7.184], [4.818, 2.163, 11.379], [0.476, 2.762, 10.645], [6.409, 2.52, 7.992], [6.594, 1.3, 9.053], [6.242, 6.45, 7.632], [1.938, 2.844, 9.854], [8.523, 5.543, 8.611], [7.436, 9.901, 12.652], [10.264, 0.127, 6.432], [8.153, 1.041, 9.35], [0.472, 2.717, 12.233], [4.328, 6.098, 12.586], [9.83, 6.972, 11.344], [4.06, 9.045, 10.708], [9.132, 2.937, 6.096], [0.816, 5.0, 6.02], [6.099, 10.469, 8.242], [1.703, 7.993, 10.254], [6.217, 2.586, 6.366], [9.75, 4.507, 8.485], [9.955, 7.492, 14.909], [9.269, 3.171, 7.7], [0.504, 5.069, 7.618], [4.152, 6.164, 6.308], [0.719, 6.55, 5.455], [0.595, 9.128, 12.532], [3.755, 4.588, 6.539], [3.716, 0.948, 11.476], [2.544, 9.824, 8.613], [3.454, 4.271, 8.102], [7.825, 8.376, 12.293], [7.463, 6.754, 8.624], [5.349, 2.574, 12.831], [5.597, 1.345, 15.237], [3.888, 0.28, 6.619], [4.923, 3.544, 6.04], [3.082, 8.516, 9.553], [9.679, 10.195, 7.895], [1.512, 0.522, 18.279], [2.764, 2.436, 20.593], [0.038, 2.428, 20.787], [4.168, 7.678, 21.083], [2.796, 0.679, 22.544], [8.047, 0.68, 22.544], [10.415, 4.017, 16.963], [4.288, 9.433, 16.967], [0.032, 5.924, 20.792], [8.042, 4.179, 22.558], [1.461, 4.383, 18.266], [9.21, 2.284, 16.789], [5.234, 3.964, 15.027], [6.833, 5.023, 17.476], [9.415, 4.175, 21.083], [2.792, 4.176, 22.553], [0.357, 0.673, 22.602], [1.422, 9.386, 16.21], [2.755, 5.922, 20.596], [6.992, 0.218, 17.453], [8.005, 5.922, 20.597], [8.127, 6.075, 18.44], [8.014, 2.438, 20.597], [0.038, 9.423, 20.784], [9.086, 0.678, 19.032], [3.9, 7.701, 19.029], [1.505, 2.427, 22.175], [8.044, 7.676, 22.548], [1.607, 7.512, 17.945], [5.603, 7.682, 22.613], [1.427, 2.911, 14.013], [0.31, 0.647, 16.57], [1.263, 2.449, 16.721], [4.12, 5.954, 16.964], [4.168, 4.179, 21.082], [6.756, 2.43, 22.18], [5.284, 9.427, 20.791], [6.373, 7.17, 15.089], [9.07, 4.068, 18.862], [0.387, 4.316, 15.051], [9.369, 7.772, 18.925], [3.961, 4.167, 18.94], [7.962, 9.989, 14.161], [0.353, 7.676, 22.608], [5.125, 4.173, 17.071], [5.608, 0.679, 22.605], [9.42, 7.674, 21.08], [5.601, 4.179, 22.611], [8.076, 9.37, 18.477], [4.174, 0.681, 21.079], [2.792, 7.676, 22.55], [6.752, 5.928, 22.183], [5.289, 2.431, 20.79], [8.038, 2.3, 18.441], [5.281, 5.93, 20.796], [2.769, 9.31, 18.258], [2.762, 9.426, 20.594], [2.838, 5.977, 18.492], [10.468, 7.877, 16.725], [2.418, 4.321, 13.042], [1.504, 9.423, 22.175], [3.955, 0.701, 18.926], [8.014, 9.426, 20.595], [2.515, 2.428, 18.405], [0.35, 4.174, 22.609], [9.425, 0.675, 21.077], [6.754, 9.428, 22.177], [3.845, 2.467, 16.966], [9.396, 9.574, 16.92], [1.5, 5.923, 22.179], [6.933, 7.751, 18.048], [5.107, 0.824, 17.164], [1.738, 9.657, 14.125], [2.231, 0.835, 10.029], [1.629, 6.697, 12.537], [0.23, 5.977, 13.991], [3.23, 2.146, 14.36], [6.156, 2.534, 17.965], [9.879, 0.015, 13.284], [7.357, 0.585, 15.451], [5.404, 7.582, 16.691], [0.609, 0.898, 14.572], [8.046, 7.762, 14.352], [9.653, 5.946, 17.106], [7.719, 5.966, 12.785], [5.858, 5.861, 13.731]]}, "structure_after_r2SCAN": {"cell_angstrom": [10.5, 10.5, 28.0], "elements": "O Si O O Si O O O O O O O Si Si O O Si Si O O Si O O O O O O Si Si O Si Si O Si Si Si O Si O O O Si Si O O O O O Si Si O O Si Si O O O O O O Si O O O O Si O O O O Si O O O O Hf O O Hf O O O O O O O Hf O O O O O O Hf O O O O Hf O O O Hf Hf O O Hf Hf O O O O O O O O Hf O Hf O Hf Hf O Hf O Hf O Hf O Hf Hf O Hf O O Hf O Hf Hf O O Hf O Hf Mg Li O Li O O Li Li Mg O Mg O O Mg", "tags": "11101010001001110000010010011111101100010101111100010010000101001011001012222211221111222121212211221211112221111112122212222121211121212221121111111111111111", "positions_angstrom": [[2.663, 5.338, 10.508], [0.779, 7.799, 11.593], [0.081, 1.21, 10.188], [10.174, 3.996, 5.387], [4.843, 2.593, 14.217], [6.128, 1.006, 5.865], [6.005, 1.523, 10.475], [4.032, 7.667, 8.489], [0.287, 7.834, 7.703], [8.171, 8.088, 8.053], [3.475, 9.534, 13.303], [9.475, 1.37, 5.779], [5.433, 10.312, 6.76], [3.077, 4.042, 9.667], [9.581, 9.219, 9.997], [8.524, 0.364, 11.742], [9.619, 8.668, 8.453], [2.504, 10.096, 7.021], [2.319, 4.42, 5.766], [2.261, 8.677, 6.219], [0.765, 8.012, 6.159], [7.248, 6.918, 10.216], [1.303, 0.606, 6.648], [10.314, 9.224, 5.548], [5.88, 10.139, 12.288], [5.412, 8.695, 6.442], [7.575, 3.194, 5.689], [2.887, 5.65, 12.161], [4.271, 9.959, 12.039], [4.355, 3.391, 10.38], [8.202, 6.955, 11.563], [9.214, 0.316, 10.262], [10.119, 3.979, 9.972], [4.936, 7.294, 7.184], [4.812, 2.178, 11.307], [0.482, 2.764, 10.613], [6.409, 2.52, 7.992], [6.594, 1.3, 9.053], [6.242, 6.45, 7.632], [1.935, 2.845, 9.817], [8.523, 5.543, 8.611], [7.444, 9.928, 12.589], [10.264, 0.127, 6.432], [8.158, 1.052, 9.312], [0.494, 2.719, 12.193], [4.336, 6.156, 12.49], [9.843, 6.985, 11.277], [4.064, 9.06, 10.681], [9.132, 2.937, 6.096], [0.816, 5.0, 6.02], [6.099, 10.469, 8.242], [1.707, 7.971, 10.199], [6.217, 2.586, 6.366], [9.75, 4.507, 8.485], [10.016, 7.581, 14.703], [9.269, 3.171, 7.7], [0.504, 5.069, 7.618], [4.152, 6.164, 6.308], [0.719, 6.55, 5.455], [0.624, 9.165, 12.417], [3.755, 4.588, 6.539], [3.716, 0.964, 11.442], [2.544, 9.824, 8.613], [3.454, 4.271, 8.102], [7.841, 8.411, 12.209], [7.463, 6.754, 8.624], [5.414, 2.671, 12.692], [5.71, 1.471, 15.037], [3.888, 0.28, 6.619], [4.923, 3.544, 6.04], [3.087, 8.516, 9.536], [9.679, 10.195, 7.895], [1.553, 0.654, 18.05], [2.815, 2.522, 20.297], [0.089, 2.514, 20.492], [4.219, 7.764, 20.787], [2.847, 0.765, 22.248], [8.099, 0.766, 22.249], [10.428, 4.1, 16.716], [4.325, 9.532, 16.698], [0.083, 6.011, 20.496], [8.093, 4.265, 22.263], [1.514, 4.462, 17.973], [9.229, 2.354, 16.512], [5.243, 4.073, 14.818], [6.919, 5.045, 17.207], [9.466, 4.261, 20.788], [2.843, 4.263, 22.258], [0.408, 0.759, 22.307], [1.47, 9.469, 16.085], [2.806, 6.008, 20.3], [7.038, 0.334, 17.24], [8.056, 6.008, 20.302], [8.155, 6.155, 18.161], [8.066, 2.524, 20.302], [0.089, 9.509, 20.488], [9.171, 0.763, 18.726], [3.956, 7.793, 18.727], [1.556, 2.513, 21.88], [8.095, 7.762, 22.253], [1.643, 7.567, 17.71], [5.654, 7.768, 22.317], [1.465, 2.924, 13.954], [0.299, 0.73, 16.402], [1.301, 2.539, 16.397], [4.163, 6.03, 16.703], [4.219, 4.265, 20.787], [6.808, 2.517, 21.884], [5.335, 9.513, 20.496], [6.392, 7.226, 14.939], [9.126, 4.138, 18.586], [0.354, 4.4, 14.82], [9.422, 7.863, 18.624], [4.008, 4.256, 18.667], [7.983, 10.019, 14.087], [0.404, 7.762, 22.312], [5.171, 4.267, 16.85], [5.659, 0.765, 22.31], [9.471, 7.76, 20.784], [5.652, 4.265, 22.316], [8.107, 9.45, 18.201], [4.225, 0.767, 20.784], [2.844, 7.762, 22.255], [6.803, 6.014, 21.888], [5.34, 2.518, 20.494], [8.064, 2.377, 18.171], [5.332, 6.016, 20.501], [2.8, 9.404, 17.974], [2.813, 9.512, 20.299], [2.878, 6.064, 18.214], [10.5, 7.949, 16.524], [2.466, 4.33, 12.974], [1.555, 9.509, 21.88], [3.996, 0.778, 18.648], [8.065, 9.512, 20.3], [2.554, 2.531, 18.124], [0.401, 4.26, 22.314], [9.476, 0.761, 20.782], [6.806, 9.514, 21.882], [3.89, 2.556, 16.704], [9.404, 9.643, 16.64], [1.552, 6.009, 21.884], [6.968, 7.825, 17.812], [5.153, 0.908, 16.913], [1.744, 9.683, 14.013], [2.207, 0.814, 10.04], [1.628, 6.708, 12.487], [0.155, 6.003, 13.782], [3.296, 2.149, 14.186], [6.175, 2.614, 17.742], [9.888, 0.015, 13.185], [7.488, 0.79, 15.274], [5.389, 7.7, 16.486], [0.616, 0.903, 14.417], [8.066, 7.802, 14.252], [9.678, 6.02, 16.846], [7.767, 5.986, 12.744], [5.871, 5.888, 13.628]]}, "run_times": ["melt and quench of 2 cells with the learned potential PET-MAD, 64 runs (158 atoms): 2,810 to 4,881 s each on 4 vCPUs (AMD EPYC, Intel Xeon).", "r²SCAN relaxation, 128 runs (158 atoms): 86 to 916 s each on 16 vCPUs (AMD EPYC, Intel Xeon).", "HSE06 single point, 4 runs (158 atoms): 367 to 1,049 s each on 16 vCPUs (AMD EPYC, Intel Xeon)."]}